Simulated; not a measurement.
{"formula": "BaCrF4", "space_group": "I4/mcm", "property": "relaxed structure and formation energy", "method": {"name": "r²SCAN+U (U = 1 eV on Cr)", "program": "dft", "known_error": "On oxides and halides with a U in our tests, it missed measured formation enthalpies by 0.03 eV per atom and volumes by 1% on average. Its competing phases and elements may have used any of our builds. Put on one zero, their energies agreed within 0.13 meV per atom in nine of ten, but about one magnetic run in fifty ended in another state."}, "notes": ["A learned potential took the relaxation's first steps, and DFT finished it. No distortion of lower symmetry was looked for, except any that an order of spins or orbitals brings, so the crystal may be unstable against one.", "The hull is built from a list of measured and predicted phases of these elements, in the same method. Most of those were relaxed by a learned potential and then loosely by DFT, which in a few left the potential's cell as it was.", "The energies of the metals with a U, and of O₂, F₂ and Cl₂, each have a shift that is fitted to measured formation enthalpies.", "In our tests on fluorides of Cr and Co, the method favoured the metal's higher valence by about 0.2 eV per metal atom, which bears on the energy above the hull.", "The formation energy is relative to bcc Ba, Cr's fitted energy and F₂'s fitted energy.", "In our tests on five chlorides and bromides, the gap in r²SCAN with a U was up to 1.5 eV too narrow. We have tested no fluoride, whose gap may be several eV too narrow.", "r²SCAN+U can choose the wrong magnetic order, or give one to a crystal that really has none."], "caution": "Some of these results are doubtful; see the notes after them.", "values": {"formation_energy_eV_per_atom": -3.462, "energy_above_hull_meV_per_atom": 50, "band_gap_eV": 3.19, "gap_is_direct": false, "least_direct_gap_eV": 3.41, "density_g_per_cm3": 4.34, "volume_Å3_per_atom": 16.91, "magnetic_order": "ferromagnetic", "kind_of_order_is_decided_in_this_method": false, "net_moment_μB_per_formula_unit": 4.0, "dimensions_of_bonding": 3, "is_polar": false, "nearest_neighbours_Å": {"Cr–F": 1.96, "Ba–F": 2.66}, "neighbours": {"Ba": "8 F at 2.66 Å [BaF₈ square antiprism]", "Cr": "4 F at 1.96 Å [CrF₄ square]", "F": "1 Cr at 1.96 Å and 2 Ba at 2.66 Å"}, "lowest_mixture_of_other_formulas": [{"formula": "BaCrF5", "space_group": "P2_12_12_1", "share_of_atoms": 0.778, "formation_energy_eV_per_atom": -3.615, "structure_is_from": "the Materials Project"}, {"formula": "BaF2", "space_group": "Fm-3m", "share_of_atoms": 0.167, "formation_energy_eV_per_atom": -4.197, "structure_is_from": "the Materials Project"}, {"formula": "Cr", "share_of_atoms": 0.056}], "energy_above_that_mixture_meV_per_atom": 50}, "structure": {"cell": {"a": 6.016, "c": 11.216}, "sites": [["Ba", "4a", 0, 0, 0.25], ["Cr", "4d", 0, 0.5, 0], ["F", "16l", 0.1654, 0.6654, 0.122]], "relaxed_in": "r²SCAN+U (U = 1 eV on Cr)", "before_relaxation": {"source": "a guess, made by putting other elements into another crystal's structure, and relaxing or resizing it with learned potentials", "space_group": "I4/mcm", "cell": {"a": 5.958, "c": 11.285}, "sites": [["Ba", "4a", 0, 0, 0.25], ["Cr", "4d", 0, 0.5, 0], ["F", "16l", 0.1669, 0.6669, 0.1214]]}}, "notes_on_the_results": {"notes": ["The lowest orders that were compared lie within 1 meV per magnetic atom of each other, so in this method the crystal would order only below about 10 K, if at all, unless other pairs of spins couple more strongly.", "Through its 8 F, Ba shares edges with 4 Ba, and corners with 8 Cr. Through its 4 F, Cr shares corners with 8 Ba.", "Another structure of this formula, one built by analogy in space group Cmc2_1, lies 26 meV per atom above the crystal.", "The relaxed crystal is itself among the listed phases, one built by analogy with a form of SrCrF₄.", "The lowest calculated mixture of competing phases rests on the fitted energy of Cr, with which that metal's compounds are usually off by 0.1 eV for each of its atoms, and seldom by over 0.3. Alloys and other metal-rich compounds of Cr are left out in r²SCAN+U, and one of them might lower the mixture.", "The magnetic order is undecided, since the lowest states are too close to rank with confidence.", "The gap depends on the order: in r²SCAN+U and on the same k-points, another state, with opposed spins and no net moment, has a gap that is 0.21 eV wider.", "Occupations of the d shells' natural orbitals, out of 1 for each spin, with U = 1 eV on Cr: Cr, majority 0.99 × 2, 0.98, 0.92, 0.19 and minority 0.15, 0.06, 0.04 × 3.", "The electrons with a U may settle in several states, and this is the lowest that a search found in this cell.", "The band gap runs from the top of the valence bands at the zone-boundary point k = (0.5, 0.5, 0) in the majority spin to the bottom of the conduction bands at Γ in the other. The least direct gap within one spin lies at the zone-boundary point k = (0.5, 0.5, 0). Here k is in the reciprocal axes of the conventional cell."]}, "run_times": {"relaxation_and_ground_state": ["The learned potential PET-OMat, first guess at the structure, which DFT may not use (12 atoms): 8 s on 4 vCPUs (AMD EPYC).", "r²SCAN+U single point, 14 runs (spin-polarised): from 9 s (12 atoms, 3×3×3 k-mesh, light settings) to 32 s (12 atoms, 6×6×6 k-mesh) on 4 vCPUs (AMD EPYC), summing to 3.9 min.", "r²SCAN+U single point, 3 runs (24 atoms, spin-polarised): from 14 s (32 k-points, light settings) to 31 s (108 k-points) on 16 vCPUs (AMD EPYC), summing to 59 s.", "r²SCAN+U search for the lowest filling of the orbitals, 2 runs (12 atoms, 16 k-points, spin-polarised, light settings): 9 to 19 s each on 4 vCPUs (AMD EPYC).", "r²SCAN+U relaxation (12 atoms, 75 k-points, spin-polarised, 6 steps): 28 s on 16 vCPUs (AMD EPYC).", "r²SCAN+U single point with band energies, 2 runs (12 atoms, 6×6×6 k-mesh, spin-polarised): 17 s (bands at 24 k-points) and 22 s (bands at 49 k-points) on 16 vCPUs (AMD EPYC).", "Together these used 52 vCPU-minutes."]}}